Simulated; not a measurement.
{"material": "amorphous SiO₂/largely crystalline HfO₂ with an oxide layer of 75% Be and 25% Y", "family": "dipole layers between amorphous silica and largely crystalline hafnia", "design": {"dopant": "Be", "codopant": "Y", "share": 25}, "added_cations_1e14_per_cm2": {"Be": 5.44, "Y": 1.81}, "method": "Learned potentials made this structure. NEP89 quenched the two films, and PET-MAD relaxed them, and then, with every mass set to 25 u, melted the middle of the stack at 5000 K, held it at 3200 K for 4.5 ps, cooled it to 1400 K in 9 ps and then to 100 K, and relaxed it. r²SCAN at 500 eV (PAW, Γ point, dipole correction) then relaxed it for up to 12 steps, towards 0.12 eV/Å. Atoms tagged 0 stayed where the potentials put them, and those tagged 2 moved as one body. The undoped stacks' and crystalline oxides' values were calculated beforehand in the DFT code, with the same PAW files. A threshold shift is the vacuum step of a blank, which is the same stack with a layer of HfO₂, less this stack's.", "check_against_measurements": "This method missed its check: for six elements, differences between mean shifts were 0.32 V off, where 0.25 was allowed and predicting no change gives 0.44. That supports a large change's direction, and not its size. The other quantities are unchecked. No measured shift was compared for Be. Measured with Y alone, in other stacks: −0.14 V for 0.1 nm of its oxide, and −0.22 V for 0.7 nm (Zheng et al., IEEE Transactions on Electron Devices, 2022).", "limits": "There is no silicon channel, gate metal or fixed charge, and the layer was put at the interface by hand. The potentials have no explicit long-range electrostatics. PET-MAD's energies favour large dipoles more than r²SCAN's do, so it probably exaggerates differences between layers. The slab's free faces can set its gap. The melt's height is fixed by an assumed volume for each oxide, which the added thickness mostly repeats.", "note": "This is one small glass. Its step scatters from glass to glass by 0.6 to 1.2 V, depending on the layer, so only the mean of many is a prediction. A state's shares are as the DFT code divides it among the atoms, and another division would give other shares.", "zero_of_the_shifts": "The blank only adds HfO₂ to HfO₂, which should shift nothing, yet its vacuum step lies 0.26 ± 0.05 V from that of the stack with no layer, for an unknown cause. So the zero of these shifts is unsure by about that much, and those from the blank were mostly more negative than the measured ones. This layer's mean shift is negative from the blank and positive from the stack with no layer, so the calculation doesn't show which way it moves a threshold.", "threshold_shift_of_all_cells_V": {"mean": -0.084, "standard_error": 0.073, "cells": 128, "mean_from_the_stack_with_no_layer": 0.18}, "r2SCAN": {"vacuum_step_hafnia_less_silica_eV": -1.525, "slab_gap_eV": 3.983, "highest_filled_state_shares": {"Si": 0.0, "O": 0.93, "Hf": 0.03, "Be": 0.02, "Y": 0.01}, "lowest_empty_state_shares": {"Si": 0.0, "O": 0.39, "Hf": 0.61, "Be": 0.0, "Y": 0.0}, "threshold_shift_V": 0.129, "largest_force_left_eV_per_angstrom": 0.116, "dopants": {"Be": {"effective_coordination_number": 3.04, "oxygen_bond_angstrom": 1.571, "share_of_its_oxygens_on_Si": 0.22, "share_of_its_oxygens_on_Hf": 0.83}, "Y": {"effective_coordination_number": 5.47, "oxygen_bond_angstrom": 2.276, "share_of_its_oxygens_on_Si": 0.5, "share_of_its_oxygens_on_Hf": 0.6}}, "Si_O_Si_bridges": 45, "oxygens_on_one_Si": 7, "O_O_bonds": 0}, "structure_from_the_learned_potentials": {"cell_angstrom": [10.5, 10.5, 28.0], "elements": "Si O O Si O O O O O O O O O O Si O O O O Si O Si O Si O O O Si O O Si O Si Si O O O O O Si O O Si Si Si Si Si O O O O O O Si Si O O O Si Si Si Si O O O O O O Si Si O O O O Hf O O Hf Hf O O Hf O O O O O Hf Hf O O Hf Hf O O Hf O O O O O Hf O O O Hf Hf Hf O O Hf O O O Hf O O O O O O O O Hf O Hf Hf Hf Hf O O O O O O O O Hf Hf Hf Hf O O O Be Y Be O O O O Y Be Be O Be O O O Be O", "tags": "10011111001101001000000010101101100110010001010000011001001111001111100122122122222111111222112121112121222112121222112211221121211122121222111111111111111111111", "positions_angstrom": [[5.617, 5.189, 9.994], [6.033, 1.217, 6.392], [3.886, 8.082, 8.708], [3.202, 3.397, 11.055], [1.549, 9.08, 12.437], [0.286, 1.209, 17.041], [9.519, 10.131, 12.309], [8.912, 2.213, 11.704], [4.447, 2.524, 8.118], [1.002, 2.716, 5.355], [6.904, 4.332, 10.509], [10.111, 0.615, 9.959], [8.086, 0.843, 8.078], [1.488, 8.128, 9.843], [3.244, 1.565, 8.648], [6.092, 9.52, 7.924], [1.769, 4.155, 11.246], [9.304, 9.105, 8.127], [6.905, 5.936, 6.12], [1.547, 9.244, 5.959], [5.449, 5.414, 8.371], [9.769, 4.477, 8.588], [0.288, 3.91, 7.487], [2.596, 6.413, 6.082], [4.618, 0.602, 13.008], [10.462, 9.365, 5.68], [7.965, 9.704, 10.292], [6.982, 0.121, 7.094], [5.112, 8.403, 12.91], [4.244, 4.423, 10.39], [2.14, 1.703, 5.97], [9.725, 4.799, 11.684], [4.855, 7.88, 11.39], [4.805, 9.402, 8.895], [7.857, 9.764, 6.026], [9.051, 3.52, 9.642], [3.333, 7.346, 11.426], [8.753, 5.523, 7.897], [1.642, 5.239, 5.484], [4.074, 1.996, 13.734], [5.622, 3.816, 6.219], [9.032, 7.354, 6.063], [8.516, 5.862, 6.333], [8.162, 9.343, 11.877], [4.952, 2.414, 6.568], [10.021, 0.985, 11.568], [9.152, 8.893, 6.491], [4.192, 6.049, 6.062], [2.104, 0.169, 5.418], [2.278, 7.878, 5.377], [9.487, 4.816, 5.472], [2.895, 2.086, 10.126], [0.858, 6.62, 11.78], [5.515, 5.344, 6.735], [2.284, 7.912, 8.459], [7.028, 10.047, 12.781], [2.138, 6.531, 7.637], [2.01, 1.713, 7.606], [8.909, 10.341, 9.124], [1.83, 7.915, 11.414], [0.643, 5.233, 10.95], [8.318, 3.769, 11.195], [3.814, 0.082, 8.486], [1.738, 9.137, 7.562], [0.301, 5.458, 9.429], [0.665, 1.508, 12.624], [5.704, 6.627, 10.79], [5.158, 9.222, 10.474], [5.56, 9.877, 13.442], [0.465, 4.179, 5.897], [3.65, 2.209, 5.62], [5.37, 8.303, 17.297], [7.172, 9.996, 22.579], [1.924, 2.985, 22.596], [9.651, 9.878, 16.295], [1.924, 9.99, 22.584], [4.367, 6.482, 22.645], [4.85, 6.223, 17.061], [5.796, 2.985, 21.104], [9.611, 2.989, 22.642], [7.171, 2.992, 22.572], [0.551, 9.99, 21.112], [9.613, 6.492, 22.636], [1.096, 3.005, 18.868], [6.075, 6.447, 18.894], [8.026, 8.27, 16.399], [3.764, 1.561, 17.888], [10.088, 3.273, 17.132], [7.632, 4.982, 18.544], [1.924, 6.492, 22.594], [4.367, 2.98, 22.64], [0.553, 2.991, 21.121], [2.216, 4.871, 18.535], [8.559, 6.91, 18.757], [9.936, 4.74, 20.827], [7.378, 1.311, 18.549], [1.96, 8.238, 20.632], [0.816, 9.917, 19.045], [6.358, 1.108, 16.833], [3.712, 2.986, 12.489], [7.208, 8.239, 20.627], [9.457, 6.438, 13.232], [9.935, 8.241, 20.821], [0.711, 6.395, 19.044], [1.963, 4.742, 20.639], [8.466, 8.24, 22.209], [3.216, 1.232, 22.217], [1.196, 6.307, 15.553], [9.386, 5.146, 17.482], [7.21, 4.748, 20.623], [4.8, 10.231, 17.174], [4.367, 9.982, 22.643], [8.585, 2.928, 18.461], [9.613, 9.99, 22.635], [8.463, 1.24, 22.206], [7.207, 1.241, 20.621], [5.688, 10.023, 15.087], [5.918, 2.828, 19.001], [9.935, 1.243, 20.822], [4.68, 1.233, 20.821], [5.946, 10.128, 18.938], [3.077, 6.479, 15.834], [4.685, 4.736, 20.83], [3.216, 8.232, 22.218], [3.961, 4.286, 17.827], [7.232, 8.353, 18.322], [8.463, 4.74, 22.209], [1.829, 8.174, 18.471], [5.797, 9.986, 21.11], [8.964, 3.189, 15.502], [1.211, 4.628, 16.784], [0.413, 7.69, 16.999], [1.96, 1.245, 20.633], [4.684, 8.234, 20.827], [2.859, 9.704, 17.562], [7.173, 6.491, 22.588], [8.4, 0.345, 15.295], [0.554, 6.491, 21.118], [5.802, 6.486, 21.115], [3.219, 4.733, 22.223], [1.827, 1.05, 18.376], [3.206, 6.709, 18.465], [5.224, 2.759, 14.574], [0.167, 7.685, 14.253], [1.451, 0.816, 13.956], [6.796, 4.317, 14.846], [7.36, 7.141, 15.494], [2.683, 1.554, 14.462], [5.939, 6.495, 15.401], [8.512, 10.122, 18.132], [8.41, 7.788, 12.179], [9.913, 3.2, 13.615], [4.616, 2.893, 18.126], [9.913, 6.543, 18.053], [7.895, 4.066, 12.857], [0.674, 9.058, 13.706], [0.624, 10.207, 14.736], [8.274, 6.168, 14.707], [6.471, 4.684, 17.014], [6.92, 0.424, 15.558], [0.372, 5.088, 14.128]]}, "structure_after_r2SCAN": {"cell_angstrom": [10.5, 10.5, 28.0], "elements": "Si O O Si O O O O O O O O O O Si O O O O Si O Si O Si O O O Si O O Si O Si Si O O O O O Si O O Si Si Si Si Si O O O O O O Si Si O O O Si Si Si Si O O O O O O Si Si O O O O Hf O O Hf Hf O O Hf O O O O O Hf Hf O O Hf Hf O O Hf O O O O O Hf O O O Hf Hf Hf O O Hf O O O Hf O O O O O O O O Hf O Hf Hf Hf Hf O O O O O O O O Hf Hf Hf Hf O O O Be Y Be O O O O Y Be Be O Be O O O Be O", "tags": "10011111001101001000000010101101100110010001010000011001001111001111100122122122222111111222112121112121222112121222112211221121211122121222111111111111111111111", "positions_angstrom": [[5.567, 5.118, 9.976], [6.033, 1.217, 6.392], [3.886, 8.082, 8.708], [3.136, 3.356, 11.06], [1.49, 9.008, 12.45], [0.056, 1.075, 16.954], [9.45, 10.074, 12.276], [8.872, 2.138, 11.623], [4.447, 2.524, 8.118], [1.002, 2.716, 5.355], [6.846, 4.228, 10.433], [10.133, 0.55, 9.94], [8.086, 0.843, 8.078], [1.468, 8.115, 9.837], [3.244, 1.565, 8.648], [6.092, 9.52, 7.924], [1.697, 4.099, 11.251], [9.304, 9.105, 8.127], [6.905, 5.936, 6.12], [1.547, 9.244, 5.959], [5.449, 5.414, 8.371], [9.769, 4.477, 8.588], [0.288, 3.91, 7.487], [2.596, 6.413, 6.082], [4.518, 0.501, 12.834], [10.462, 9.365, 5.68], [7.912, 9.737, 10.248], [6.982, 0.121, 7.094], [5.072, 8.291, 12.874], [4.187, 4.372, 10.388], [2.14, 1.703, 5.97], [9.636, 4.764, 11.625], [4.813, 7.8, 11.347], [4.805, 9.402, 8.895], [7.857, 9.764, 6.026], [9.037, 3.481, 9.592], [3.285, 7.283, 11.394], [8.753, 5.523, 7.897], [1.642, 5.239, 5.484], [4.0, 1.849, 13.66], [5.622, 3.816, 6.219], [9.032, 7.354, 6.063], [8.516, 5.862, 6.333], [8.082, 9.322, 11.814], [4.952, 2.414, 6.568], [9.987, 0.915, 11.538], [9.152, 8.893, 6.491], [4.192, 6.049, 6.062], [2.104, 0.169, 5.418], [2.278, 7.878, 5.377], [9.487, 4.816, 5.472], [2.864, 2.046, 10.128], [0.801, 6.576, 11.774], [5.515, 5.344, 6.735], [2.284, 7.912, 8.459], [6.944, 10.003, 12.725], [2.138, 6.531, 7.637], [2.01, 1.713, 7.606], [8.902, 10.338, 9.106], [1.785, 7.861, 11.405], [0.587, 5.189, 10.954], [8.261, 3.69, 11.12], [3.814, 0.082, 8.486], [1.738, 9.137, 7.562], [0.288, 5.452, 9.431], [0.61, 1.435, 12.611], [5.666, 6.538, 10.792], [5.156, 9.16, 10.47], [5.461, 9.799, 13.339], [0.465, 4.179, 5.897], [3.65, 2.209, 5.62], [5.14, 8.16, 17.179], [6.932, 9.834, 22.462], [1.684, 2.823, 22.48], [9.441, 9.756, 16.202], [1.684, 9.828, 22.467], [4.127, 6.32, 22.528], [4.638, 6.076, 16.937], [5.556, 2.823, 20.988], [9.371, 2.827, 22.526], [6.931, 2.831, 22.456], [0.311, 9.829, 20.996], [9.373, 6.33, 22.519], [0.874, 2.856, 18.762], [5.841, 6.294, 18.778], [7.798, 8.149, 16.282], [3.535, 1.412, 17.782], [9.876, 3.137, 17.061], [7.404, 4.834, 18.437], [1.684, 6.33, 22.478], [4.127, 2.818, 22.523], [0.313, 2.83, 21.005], [2.004, 4.721, 18.43], [8.324, 6.773, 18.636], [9.696, 4.578, 20.71], [7.148, 1.166, 18.45], [1.72, 8.076, 20.516], [0.582, 9.761, 18.927], [6.116, 1.0, 16.756], [3.606, 2.931, 12.506], [6.968, 8.078, 20.511], [9.295, 6.387, 13.132], [9.695, 8.079, 20.704], [0.478, 6.24, 18.929], [1.723, 4.581, 20.523], [8.226, 8.078, 22.093], [2.976, 1.071, 22.101], [0.995, 6.189, 15.472], [9.163, 5.002, 17.386], [6.97, 4.586, 20.507], [4.568, 10.089, 17.047], [4.127, 9.821, 22.526], [8.357, 2.782, 18.36], [9.373, 9.828, 22.519], [8.223, 1.078, 22.09], [6.967, 1.079, 20.504], [5.506, 9.95, 14.98], [5.678, 2.68, 18.891], [9.695, 1.082, 20.706], [4.44, 1.072, 20.704], [5.715, 9.976, 18.821], [2.872, 6.355, 15.728], [4.445, 4.574, 20.713], [2.976, 8.07, 22.102], [3.736, 4.129, 17.697], [7.004, 8.215, 18.199], [8.223, 4.578, 22.093], [1.604, 8.028, 18.366], [5.557, 9.824, 20.993], [8.807, 3.083, 15.399], [0.999, 4.491, 16.68], [0.185, 7.561, 16.908], [1.72, 1.083, 20.516], [4.444, 8.072, 20.71], [2.64, 9.557, 17.47], [6.933, 6.33, 22.472], [8.189, 0.251, 15.24], [0.314, 6.329, 21.001], [5.562, 6.324, 20.998], [2.979, 4.572, 22.106], [1.604, 0.892, 18.272], [2.976, 6.552, 18.359], [5.188, 2.558, 14.493], [-0.034, 7.627, 14.196], [1.363, 0.697, 13.922], [6.672, 4.199, 14.744], [7.141, 7.036, 15.362], [2.647, 1.358, 14.421], [5.744, 6.348, 15.3], [8.288, 9.985, 18.032], [8.306, 7.752, 12.059], [9.801, 3.119, 13.544], [4.404, 2.738, 17.973], [9.682, 6.397, 17.952], [7.808, 3.955, 12.772], [0.553, 8.971, 13.675], [0.486, 10.12, 14.697], [8.078, 6.098, 14.568], [6.266, 4.526, 16.902], [6.704, 0.379, 15.473], [0.206, 5.022, 14.031]]}, "run_times": ["melt and quench of 2 cells with the learned potential PET-MAD, 64 runs (161 atoms): 2,073 to 7,025 s each on 4 vCPUs (AMD EPYC, Intel Xeon).", "r²SCAN relaxation, 128 runs (161 atoms): 112 to 794 s each on 16 vCPUs (AMD EPYC, Intel Xeon).", "HSE06 single point, 4 runs (161 atoms): 350 to 705 s each on 16 vCPUs (AMD EPYC, Intel Xeon)."]}